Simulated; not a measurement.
{"formula": "FeAl3", "space_group": "P4_2/mnm", "property": "band gap", "method": {"name": "HSE06, without phonons or spin–orbit coupling, but for the values that name the coupling", "program": "dft", "known_error": "In our tests on eight compounds of Cr, Fe, Co or Ni without moments, HSE06's gap was always wider than the measured one, by 0.5 to 2.3 eV, about as much as it lay above plain r²SCAN's."}, "notes": ["HSE06's band edges were sought on its k-mesh, at points where the ground state's bands lie at or near their edges, and where its own levels pointed to a narrower gap. So a place that symmetry doesn't fix is usually taken from those bands, and is only rough.", "Coordinates of k are in the reciprocal axes of the conventional cell.", "The remaining notes are on the crystal's structure and ground state.", "r²SCAN puts the magnetic metals Cr, Fe and Co too low in energy beside many of their compounds, so one that has been made can seem unstable, most of all where that element is among its competing phases."], "values": {"band_gap_eV": 0.66, "gap_type": "indirect", "valence_top_at": "A", "conduction_bottom_at": "near k = (0, 0, 0.39)", "least_direct_gap_eV": 1.4, "least_direct_gap_at": "near k = (0.29, 0.29, 0.41)", "band_gap_with_spin_orbit_eV": 0.66}, "structure": {"cell": {"a": 6.239, "c": 6.266}, "sites": [["Fe", "4f", 0.1545, 0.1545, 0], ["Al", "4c", 0, 0.5, 0], ["Al", "8j", 0.344, 0.344, 0.2628]], "relaxed_in": "r²SCAN", "starting_structure": "a calculated one from the Alexandria database"}, "ground_state": {"method": "r²SCAN", "program": "dft", "energy_above_hull_meV_per_atom": 19, "band_gap_eV": 0.28, "magnetic_order": "none"}, "notes_on_the_results": {"notes": ["Spin–orbit coupling doesn't change the gap in r²SCAN on this structure, and so is taken not to change HSE06's."]}, "run_times": {"this_property": ["HSE06 single point with band energies (16 atoms, 54 k-points, bands at 3 k-points): 82 s on 16 vCPUs (AMD EPYC).", "r²SCAN+SOC single point with band energies (16 atoms, 54 k-points, with a search for the band edges): 2.8 min on 16 vCPUs (AMD EPYC).", "Together these used 67 vCPU-minutes.", "Of these, the runs added for a study of the band edges with spin–orbit coupling used 45 vCPU-minutes."]}}